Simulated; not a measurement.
{"formula": "TlYbS2", "space_group": "R-3m", "property": "electronic permittivity and Born charges", "method": {"name": "HSE06 perturbation theory, with the ions held, on the structure from r²SCAN, in its magnetic order and averaged over that order's domains", "program": "dft", "known_error": "In our tests of HSE06 on 15 magnetic insulators, beside four in which it gave no value or didn't finish, the electronic permittivity was typically 6% from the measured one, and no crystal's mean error was much over 10%, except in two compounds of Eu, whose values were 20 and 51% too high."}, "notes": ["The structure's stability wasn't tested in HSE06.", "The remaining notes are on the crystal's structure and ground state.", "r²SCAN binds trivalent Yb too weakly, by about 0.6 eV for each Yb atom beyond its usual error, and divalent YbCl₂ by 0.4, in our tests against measurement. It also puts Yb's filled 4f levels too high, which narrows the gap of a compound of divalent Yb or closes it.", "Beside the open 4f shell of trivalent Ce, Eu or Yb, the gap in r²SCAN usually opens at the 4f levels, and was 4 to 8 times too narrow in our tests on five oxides.", "r²SCAN can choose the wrong magnetic order, or give one to a crystal that really has none."], "caution": "Some of these results are doubtful; see the notes after them.", "structure": {"cell": {"a": 4.004, "c": 21.864}, "sites": [["Tl", "3a", 0, 0, 0], ["Yb", "3b", 0, 0, 0.5], ["S", "6c", 0, 0, 0.2325]], "relaxed_in": "r²SCAN", "starting_structure": "a calculated one from the Materials Project"}, "values": {"electronic_permittivity": null, "refractive_index": null, "principal_refractive_indices": null, "birefringence": null, "reflectance_below_the_gap": null, "electronic_polarisability_Å3_per_formula_unit": null, "electronic_permittivity_tensor": null, "born_charges_e": null}, "ground_state": {"method": "r²SCAN", "program": "dft", "energy_above_hull_meV_per_atom": 8, "magnetic_order": "antiferromagnetic"}, "notes_on_the_results": {"notes": ["The numbers that follow are only as calculated, and are too unsure to count as results. The response to a field didn't converge with the k-points of our usual mesh, and a run on a finer one gave no result.", "Electronic permittivity ε∞, with the ions held: 6.35 in the plane of a and b and 6.71 along c, with a mean of 6.47. Well below the gap and above the vibrations, the mean gives a refractive index of 2.543, and the birefringence is 0.071, with the higher index for a field along c.", "Born charges in e, as means over directions: Tl +2.12 (principal values +1.69, +1.69 and +3.00), Yb +3.62 (principal values +2.67, +4.10 and +4.10), S −2.87.", "Where the gap without exact exchange is narrow or closed, as it is here, HSE06's electronic permittivity can be far off.", "Spin–orbit coupling closes the gap in r²SCAN, so these values, which leave it out, may be far off."]}, "run_times": {"this_property": ["HSE06 single point (8 atoms, 48 k-points, spin-polarised): 54 min on 16 vCPUs (Intel Xeon).", "HSE06 DFPT permittivity and Born charges with their ground state (8 atoms, 48 k-points, spin-polarised): 3.3 h on 32 vCPUs (Intel Xeon).", "PBEsol+U single point, 4 runs (8 atoms, spin-polarised): from 10 s to 34 s (both of those: 48 k-points) on 4 vCPUs, summing to 86 s.", "PBEsol+U single point, 2 runs (8 atoms, spin-polarised): 23 s (48 k-points) and 51 s (432 k-points) on 16 vCPUs (Intel Xeon).", "PBEsol+U search for the lowest filling of the orbitals, 2 runs (8 atoms, 15 k-points, spin-polarised, light settings): 13 to 93 s each on 4 vCPUs.", "PBEsol+U single point with band energies (8 atoms, 432 k-points, bands at 284 k-points, spin-polarised): 53 s on 16 vCPUs (Intel Xeon).", "HSE06 DFPT permittivity and Born charges with their ground state, unfinished (8 atoms, 200 k-points, spin-polarised): 10 h on 32 vCPUs (Intel Xeon).", "Together these used 441 vCPU-hours."]}}